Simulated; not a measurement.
{"material": "amorphous SiO₂/largely crystalline HfO₂ with an oxide layer of 75% Ga and 25% W", "family": "dipole layers between amorphous silica and largely crystalline hafnia", "design": {"dopant": "W", "codopant": "Ga", "share": 75}, "added_cations_1e14_per_cm2": {"Ga": 5.44, "W": 1.81}, "method": "Learned potentials made this structure. NEP89 quenched the two films, and PET-MAD relaxed them, and then, with every mass set to 25 u, melted the middle of the stack at 5000 K, held it at 3200 K for 4.5 ps, cooled it to 1400 K in 9 ps and then to 100 K, and relaxed it. r²SCAN at 500 eV (PAW, Γ point, dipole correction) then relaxed it for up to 12 steps, towards 0.12 eV/Å. Atoms tagged 0 stayed where the potentials put them, and those tagged 2 moved as one body. The undoped stacks' and crystalline oxides' values were calculated beforehand in the DFT code, with the same PAW files. A threshold shift is the vacuum step of a blank, which is the same stack with a layer of HfO₂, less this stack's.", "check_against_measurements": "This method missed its check: for six elements, differences between mean shifts were 0.32 V off, where 0.25 was allowed and predicting no change gives 0.44. That supports a large change's direction, and not its size. The other quantities are unchecked. No measured shift was compared for Ga. No measured shift was compared for W.", "limits": "There is no silicon channel, gate metal or fixed charge, and the layer was put at the interface by hand. The potentials have no explicit long-range electrostatics. PET-MAD's energies favour large dipoles more than r²SCAN's do, so it probably exaggerates differences between layers. The slab's free faces can set its gap. The melt's height is fixed by an assumed volume for each oxide, which the added thickness mostly repeats.", "note": "This is one small glass. Its step scatters from glass to glass by 0.6 to 1.2 V, depending on the layer, so only the mean of many is a prediction. A state's shares are as the DFT code divides it among the atoms, and another division would give other shares.", "zero_of_the_shifts": "The blank only adds HfO₂ to HfO₂, which should shift nothing, yet its vacuum step lies 0.26 ± 0.05 V from that of the stack with no layer, for an unknown cause. So the zero of these shifts is unsure by about that much, and those from the blank were mostly more negative than the measured ones.", "threshold_shift_of_all_cells_V": {"mean": 0.185, "standard_error": 0.071, "cells": 127, "mean_from_the_stack_with_no_layer": 0.453}, "r2SCAN": {"vacuum_step_hafnia_less_silica_eV": -2.315, "slab_gap_eV": 2.892, "highest_filled_state_shares": {"O": 0.94, "Si": 0.01, "Hf": 0.0, "Ga": 0.05, "W": 0.0}, "lowest_empty_state_shares": {"O": 0.39, "Si": 0.0, "Hf": 0.1, "Ga": 0.0, "W": 0.5}, "threshold_shift_V": 0.316, "largest_force_left_eV_per_angstrom": 1.013, "dopants": {"Ga": {"effective_coordination_number": 4.05, "oxygen_bond_angstrom": 1.866, "share_of_its_oxygens_on_Si": 0.39, "share_of_its_oxygens_on_Hf": 0.56}, "W": {"effective_coordination_number": 4.71, "oxygen_bond_angstrom": 1.869, "share_of_its_oxygens_on_Si": 0.0, "share_of_its_oxygens_on_Hf": 0.91}}, "Si_O_Si_bridges": 43, "oxygens_on_one_Si": 10, "O_O_bonds": 0}, "HSE06_on_that_structure": {"vacuum_step_hafnia_less_silica_eV": -2.428, "slab_gap_eV": 4.033}, "structure_from_the_learned_potentials": {"cell_angstrom": [10.5, 10.5, 29.0], "elements": "O O O O Si O O Si O O O Si O O Si O O Si O O O O O O O O O O Si O Si O Si O O Si O Si O O O O Si O Si O O Si O O Si Si Si O O Si O O O O O Si Si O Si Si O Si Si Si O O O O O O O O O O O Hf Hf O Hf Hf O O O O O O O O O O O O O Hf O Hf O Hf O O O Hf O O O O Hf O O O O O Hf O Hf O Hf Hf Hf Hf Hf Hf Hf Hf O O O Hf Hf O O Hf O O O Hf O Hf O O O O Ga Ga Ga Ga O W O O Ga O O Ga O O O O O O W", "tags": "10111101010011110011001101001001100010001001010101010111000000010100100111211111222121211122212122222212121112221111221211211111212212222222111211111111111111111111111", "positions_angstrom": [[1.436, 1.921, 9.868], [8.316, 8.392, 5.349], [5.481, 3.55, 11.264], [1.576, 0.32, 11.966], [1.68, 1.867, 11.475], [8.858, 4.921, 12.3], [6.318, 6.711, 5.17], [4.636, 2.215, 11.39], [1.421, 1.264, 5.424], [4.507, 1.629, 9.887], [6.534, 1.057, 5.849], [5.37, 5.598, 5.862], [3.413, 9.771, 9.804], [4.359, 5.254, 9.599], [8.491, 8.97, 11.452], [0.51, 2.741, 12.24], [9.181, 1.003, 5.49], [1.27, 0.757, 8.721], [7.609, 10.071, 12.263], [2.072, 5.667, 18.717], [0.269, 9.429, 5.625], [5.67, 9.144, 5.657], [8.156, 7.524, 12.081], [5.832, 9.975, 10.484], [2.613, 5.385, 7.465], [6.499, 5.85, 11.202], [7.86, 4.992, 8.026], [8.038, 2.604, 7.207], [5.076, 5.091, 11.049], [3.978, 0.631, 5.625], [2.709, 4.539, 6.081], [8.939, 6.161, 9.991], [3.215, 8.219, 10.25], [3.137, 3.019, 6.378], [5.168, 0.045, 7.922], [8.206, 8.943, 8.249], [0.784, 9.969, 9.567], [0.126, 0.5, 6.008], [1.202, 4.577, 5.489], [2.591, 0.856, 7.794], [4.153, 5.402, 12.389], [9.595, 8.329, 7.671], [6.825, 8.054, 5.932], [1.305, 5.276, 11.359], [2.78, 1.459, 6.293], [3.113, 2.476, 11.924], [8.992, 4.563, 5.687], [8.106, 6.046, 11.412], [10.44, 6.802, 5.696], [5.45, 1.219, 12.374], [10.389, 5.257, 6.169], [0.935, 9.569, 11.127], [3.793, 6.082, 8.306], [10.017, 9.323, 11.82], [9.596, 3.683, 9.782], [5.991, 10.21, 12.101], [3.939, 5.173, 5.193], [8.042, 10.459, 7.684], [7.034, 8.044, 7.56], [0.086, 0.824, 7.62], [4.993, 6.322, 7.263], [9.786, 8.22, 6.055], [7.77, 4.099, 6.677], [8.262, 8.978, 9.85], [9.235, 4.966, 8.896], [4.749, 0.099, 9.457], [6.305, 4.276, 6.018], [5.329, 0.082, 6.299], [0.94, 4.797, 15.85], [7.97, 1.132, 6.572], [10.423, 5.112, 7.804], [3.134, 7.443, 8.843], [4.802, 3.272, 17.159], [9.789, 3.457, 19.942], [5.74, 7.06, 23.776], [10.085, 7.13, 20.107], [7.219, 4.338, 18.699], [2.144, 8.469, 18.547], [1.88, 0.065, 19.977], [4.716, 7.06, 20.207], [8.502, 1.809, 22.013], [1.782, 8.806, 23.402], [4.369, 0.057, 22.302], [0.46, 9.066, 14.954], [9.616, 3.559, 22.302], [5.866, 5.364, 19.72], [5.781, 5.303, 21.82], [4.524, 3.89, 20.018], [6.158, 1.279, 15.377], [10.027, 3.934, 15.862], [8.182, 7.055, 23.828], [2.93, 0.056, 23.826], [3.253, 5.307, 22.014], [9.841, 0.091, 19.983], [0.489, 7.058, 23.774], [5.406, 6.795, 15.019], [5.74, 3.556, 23.777], [0.532, 8.805, 21.817], [2.93, 3.556, 23.83], [1.782, 5.306, 23.402], [8.181, 0.056, 23.826], [7.034, 8.805, 23.403], [8.87, 0.29, 16.081], [1.782, 1.804, 23.402], [7.488, 1.617, 18.257], [0.53, 5.307, 21.816], [7.274, 6.949, 19.89], [8.875, 0.12, 18.111], [10.048, 8.732, 17.901], [3.253, 1.808, 22.013], [8.504, 8.806, 22.013], [8.502, 5.308, 22.012], [8.505, 7.239, 18.389], [7.619, 3.078, 16.259], [2.597, 1.889, 18.357], [9.27, 1.612, 13.869], [8.181, 3.558, 23.829], [5.78, 1.798, 21.82], [0.652, 8.922, 19.735], [0.53, 1.798, 21.818], [3.17, 4.015, 18.501], [4.606, 10.22, 20.115], [7.033, 1.805, 23.404], [5.88, 8.673, 19.761], [1.416, 8.294, 16.477], [0.492, 5.222, 19.716], [0.887, 1.86, 19.76], [8.824, 3.584, 17.853], [4.367, 3.558, 22.306], [3.304, 10.236, 18.509], [2.93, 7.056, 23.827], [5.781, 8.804, 21.819], [5.261, 9.216, 13.125], [9.619, 0.057, 22.301], [7.033, 5.306, 23.404], [3.253, 8.806, 22.012], [0.49, 3.558, 23.772], [4.368, 7.058, 22.303], [5.74, 0.058, 23.775], [0.489, 0.057, 23.774], [1.813, 3.593, 20.021], [4.513, 7.369, 13.175], [9.592, 5.463, 18.152], [9.619, 7.057, 22.3], [1.922, 3.785, 16.738], [1.068, 1.593, 15.003], [4.9, 8.648, 17.945], [6.925, 7.128, 17.154], [2.197, 5.594, 12.837], [10.306, 0.191, 14.784], [0.144, 2.961, 14.108], [1.541, 1.75, 16.768], [7.61, 9.236, 18.756], [6.0, 1.99, 17.061], [4.965, 0.68, 17.626], [3.366, 7.708, 16.26], [7.948, 1.666, 15.08], [4.689, 5.701, 17.827], [0.899, 6.353, 16.198], [10.309, 4.286, 11.333], [10.353, 1.826, 17.912], [4.37, 7.643, 11.172], [2.68, 7.138, 13.682], [1.841, 8.243, 11.128], [1.327, 4.521, 14.24], [1.999, 10.378, 16.874], [5.03, 7.136, 16.761]]}, "structure_after_r2SCAN": {"cell_angstrom": [10.5, 10.5, 29.0], "elements": "O O O O Si O O Si O O O Si O O Si O O Si O O O O O O O O O O Si O Si O Si O O Si O Si O O O O Si O Si O O Si O O Si Si Si O O Si O O O O O Si Si O Si Si O Si Si Si O O O O O O O O O O O Hf Hf O Hf Hf O O O O O O O O O O O O O Hf O Hf O Hf O O O Hf O O O O Hf O O O O O Hf O Hf O Hf Hf Hf Hf Hf Hf Hf Hf O O O Hf Hf O O Hf O O O Hf O Hf O O O O Ga Ga Ga Ga O W O O Ga O O Ga O O O O O O W", "tags": "10111101010011110011001101001001100010001001010101010111000000010100100111211111222121211122212122222212121112221111221211211111212212222222111211111111111111111111111", "positions_angstrom": [[1.455, 1.948, 9.814], [8.316, 8.392, 5.349], [5.543, 3.544, 11.237], [1.585, 0.35, 11.945], [1.744, 1.889, 11.395], [8.942, 5.023, 12.303], [6.318, 6.711, 5.17], [4.704, 2.206, 11.371], [1.421, 1.264, 5.424], [4.579, 1.625, 9.87], [6.534, 1.057, 5.849], [5.37, 5.598, 5.862], [3.469, 9.77, 9.846], [4.394, 5.247, 9.587], [8.53, 9.014, 11.447], [0.605, 2.806, 12.124], [9.181, 1.003, 5.49], [1.27, 0.757, 8.721], [7.679, 10.133, 12.289], [2.786, 5.327, 18.366], [0.269, 9.429, 5.625], [5.67, 9.144, 5.657], [8.15, 7.581, 12.063], [5.891, 9.98, 10.506], [2.613, 5.385, 7.465], [6.54, 5.873, 11.204], [7.86, 4.992, 8.026], [8.038, 2.604, 7.207], [5.146, 5.085, 11.016], [3.978, 0.631, 5.625], [2.709, 4.539, 6.081], [8.958, 6.2, 9.967], [3.291, 8.22, 10.321], [3.137, 3.019, 6.378], [5.168, 0.045, 7.922], [8.206, 8.943, 8.249], [0.809, 9.966, 9.57], [0.126, 0.5, 6.008], [1.202, 4.577, 5.489], [2.591, 0.856, 7.794], [4.235, 5.395, 12.359], [9.595, 8.329, 7.671], [6.825, 8.054, 5.932], [1.361, 5.345, 11.252], [2.78, 1.459, 6.293], [3.174, 2.47, 11.871], [8.992, 4.563, 5.687], [8.144, 6.093, 11.401], [10.44, 6.802, 5.696], [5.467, 1.209, 12.397], [10.389, 5.257, 6.169], [0.975, 9.566, 11.116], [3.793, 6.082, 8.306], [10.067, 9.318, 11.845], [9.586, 3.703, 9.804], [6.051, 10.221, 12.117], [3.939, 5.173, 5.193], [8.042, 10.459, 7.684], [7.034, 8.044, 7.56], [0.086, 0.824, 7.62], [4.993, 6.322, 7.263], [9.786, 8.22, 6.055], [7.77, 4.099, 6.677], [8.306, 9.024, 9.852], [9.235, 4.966, 8.896], [4.803, 0.089, 9.466], [6.305, 4.276, 6.018], [5.329, 0.082, 6.299], [1.511, 4.567, 15.564], [7.97, 1.132, 6.572], [10.423, 5.112, 7.804], [3.179, 7.431, 8.921], [5.278, 3.083, 16.577], [10.456, 3.021, 19.488], [6.481, 6.619, 23.28], [10.811, 6.735, 19.607], [7.58, 3.666, 17.99], [2.916, 8.116, 17.866], [2.644, -0.354, 19.413], [5.412, 6.616, 19.712], [9.244, 1.368, 21.518], [2.524, 8.365, 22.906], [5.11, -0.384, 21.807], [1.129, 8.879, 14.475], [10.358, 3.118, 21.807], [6.533, 4.969, 19.216], [6.522, 4.862, 21.324], [5.202, 3.49, 19.521], [6.589, 0.931, 15.276], [10.556, 3.718, 15.56], [8.923, 6.614, 23.332], [3.672, -0.384, 23.331], [3.995, 4.866, 21.519], [10.623, -0.318, 19.538], [1.231, 6.618, 23.278], [6.156, 6.3, 14.466], [6.481, 3.115, 23.282], [1.274, 8.364, 21.321], [3.672, 3.115, 23.334], [2.523, 4.865, 22.906], [8.923, -0.385, 23.331], [7.776, 8.364, 22.908], [9.357, -0.215, 15.664], [2.524, 1.363, 22.907], [8.332, 1.299, 17.9], [1.272, 4.866, 21.32], [7.953, 6.439, 19.229], [9.542, -0.265, 17.684], [10.738, 8.407, 17.479], [3.995, 1.367, 21.518], [9.246, 8.365, 21.517], [9.243, 4.867, 21.516], [9.309, 6.922, 17.857], [8.311, 2.605, 15.807], [3.246, 1.53, 17.858], [9.683, 1.295, 13.585], [8.922, 3.117, 23.334], [6.522, 1.358, 21.324], [1.453, 8.494, 19.152], [1.271, 1.357, 21.322], [3.783, 3.627, 18.053], [5.266, 9.722, 19.685], [7.774, 1.364, 22.908], [6.577, 8.271, 19.276], [2.325, 7.973, 15.667], [1.151, 4.81, 19.241], [1.576, 1.392, 19.259], [9.487, 3.1, 17.436], [5.109, 3.117, 21.811], [4.087, 9.91, 17.966], [3.672, 6.615, 23.332], [6.523, 8.363, 21.324], [5.418, 9.191, 13.17], [10.36, -0.384, 21.805], [7.775, 4.865, 22.909], [3.995, 8.366, 21.517], [1.232, 3.118, 23.276], [5.11, 6.618, 21.808], [6.482, -0.383, 23.28], [1.231, -0.384, 23.278], [2.448, 3.166, 19.545], [4.747, 7.319, 13.268], [10.122, 5.023, 17.802], [10.36, 6.616, 21.805], [2.438, 3.497, 16.407], [1.503, 1.362, 14.624], [5.691, 8.389, 17.431], [7.817, 7.021, 16.448], [2.355, 5.554, 12.666], [10.788, -0.089, 14.323], [0.442, 2.738, 13.965], [2.252, 1.346, 16.255], [8.342, 8.828, 18.434], [6.662, 1.978, 16.836], [5.785, 0.696, 17.723], [4.44, 7.776, 15.372], [8.289, 1.047, 14.699], [5.55, 5.554, 17.261], [1.524, 6.106, 15.985], [10.353, 4.372, 11.303], [11.038, 1.4, 17.415], [4.42, 7.676, 11.292], [2.804, 7.029, 13.715], [1.903, 8.27, 11.178], [1.815, 4.305, 13.981], [2.881, 10.072, 16.262], [5.987, 6.912, 16.184]]}, "run_times": ["melt and quench of 2 cells with the learned potential PET-MAD, 64 runs (167 atoms): 2,090 to 6,713 s each on 4 vCPUs (AMD EPYC, Intel Xeon).", "r²SCAN relaxation, 127 runs (167 atoms): 114 to 1,337 s each on 16 vCPUs (AMD EPYC, Intel Xeon).", "HSE06 single point, 4 runs (167 atoms): 432 to 1,443 s each on 16 vCPUs (AMD EPYC, Intel Xeon)."]}